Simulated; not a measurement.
{"title": "On fluorinated α-Al₂O₃(0001), with 10.2 F per nm², one Al atom takes 1 H in exchange for the surface's halide", "sort": "ligand exchange", "process": "A model of a step in thermal atomic layer etching. Materials and reagents are varied systematically, so this pair needn't be a known or workable etch.", "surface": "fluorinated α-Al₂O₃(0001), with 10.2 F per nm². The reacting atom is one of the top Al atoms, chosen for its bonds to F. As prepared it has 2 O and 2 F as neighbours, of which 1 F is terminal. But the starting surface here is a rebuilt form that a search found, 0.97 eV below the prepared one in r²SCAN+rVV10, in which the Al atom has moved 5.5 Å and has 3 F and 3 O as neighbours.", "notation": "Each energy is that of its equation's right side less the left, so it's negative where energy is released. What isn't in square brackets is a gas.", "series": [{"series": "On fluorides and fluorinated surfaces, a metal atom takes 1 H in exchange for the surface's halide", "what_changes": "the surface", "here": "fluorinated α-Al₂O₃(0001), with 10.2 F per nm²"}, {"series": "On surfaces of Al₂O₃ that end in a halide, a metal atom takes 1 H in exchange for the surface's halide", "what_changes": "the face or the site", "here": "fluorinated α-Al₂O₃(0001), with 10.2 F per nm²"}, {"series": "On fluorinated α-Al₂O₃(0001), with 10.2 F per nm², one Al atom takes 1 of an anionic ligand in exchange for the surface's halide", "what_changes": "the ligand", "here": "H"}, {"series": "On fluorinated α-Al₂O₃(0001), with 10.2 F per nm², one Al atom takes one H after another", "what_changes": "their number", "here": 1}], "method": {"slab": "The slab was cut from the bulk crystal, with 4 Al–O₃–Al layers, of which the lowest is held. Some of the top layer's O were each exchanged for two F, at places that were sought with the learned potential PET-MAD and ranked in r²SCAN+rVV10. Its back has the same ending, which is held too. For this record DFT relaxed all but the 42 held atoms of the slab's 154 (Al₅₆O₇₀F₂₈), in a periodic cell of 12.58 by 12.58 Å at 120° (1.37 nm²) that is 30 Å high.", "dft": "Plane-wave PAW DFT in our DFT code, with a cutoff of 570 eV (around which the plane waves fade out), the Γ point alone, Gaussian smearing of 0.02 eV and a dipole correction. Each gas is one molecule in a box, at the same cutoff. Structures were converged on r²SCAN+rVV10's own forces, to 0.03 eV/Å unless a doubt says otherwise, by our optimiser, in which a learned potential only chooses the next point. Each energy is then a single point with a search for lower electronic states, magnetic ones included. The values in HSE06-D3(BJ), rev-vdW-DF2, RPBE and ωB97M-V are such single points on r²SCAN+rVV10's structures, and not those methods' own minima or saddles. RPBE has no dispersion term, so can put a state that dispersion binds, as it does a large adsorbed molecule, far too high.", "search": "Each changed surface was searched with the potential PET-MAD-S 1.6, learned from r²SCAN without spin, with D3(BJ) added, in 432 to 672 relaxations from random starts, short hot dynamics, ligands placed anew and hops of anions. Only forms in which every ligand is whole and bonded to the reacting atom, and no other metal atom has moved by over 1.6 Å, were counted. Those counts include a deeper search, from new starts and with more moves of anions, for the starting surface, the surface with 1 H on its Al atom and 1 F fewer and the surface without its Al atom and 3 F. The prepared surface stays the start unless DFT puts another form over 0.1 eV lower. A further search began from a form of the state before that DFT had relaxed. The vacancy was also searched without the limit on moves, which found nothing over 0.1 eV below the given form. More starts were then made from these states' forms and their relatives' (with other ligands, or more or fewer, on this slab or a like one), and most were first relaxed and ranked with a second learned potential. Such a start led DFT to the given form of [the starting surface] and [the surface without its Al atom and 3 F]. This record's counts and times leave out that ranking, and the starts that weren't kept. Molecules' shapes and spins were searched with the learned potential OrbMol-v2. DFT relaxed the lowest one or few of each, and its own lowest is given. A lower form may exist."}, "known_errors": ["This sort missed our check against the temperatures at which chlorosilanes and TiCl₄ begin to etch fluoride powders, which tests only an order. Over 17 cases, the energy of an atom's whole removal from one flat face in r²SCAN+rVV10 put 28 of 38 like pairs (74%) in the measured order, where the mark was 75% and chance gives 50%. Those cases rest on seven slabs, and no other ligand or sort of surface was tested.", "A search with twice the effort and another seed led DFT to a form of one of the changed surfaces over 0.1 eV lower in 11 of 46 repeated cases (by up to 1.33 eV). Those repeats were made without any deeper search. On halides, slabs with 1.5 to 2.1 times the atoms changed 12 cases' energies by 0.076 eV on average (2.1% of their mean size), and by at most 0.22. VASP, on the same structures and where it found the same total moments, changed 26 cases' energies by 0.035 eV on average (1.3% of their mean size), and by at most 0.18. A finer k-mesh changed 24 cases' energies by 0.007 eV on average (0.2% of their mean size), and by at most 0.08.", "With two or more ligands on the atom, one search alone can miss a far lower form. ", "Molecules and crystals passed our check of the changes between like cases, against measured or tabulated enthalpies, which include the vibrations that these energies lack. r²SCAN+rVV10's mean errors, with their shares of the enthalpies' mean size, were 0.17 eV (5%) for 19 sublimations of halides, 0.10 eV (9%) for 13 gaseous dimers and adducts, 0.31 eV (33%) for 9 gas reactions that each exchange two to four F for Cl (half of it from InF₃ alone) and 0.33 eV (35%) for 4 reactions that form gaseous acetylacetonates. In the first two groups its values mostly lie above the enthalpies. On r²SCAN+rVV10's structures the four shares were 4, 8, 50 and 52% in HSE06-D3(BJ); 11, 10, 39 and 46% in rev-vdW-DF2; 43, 42, 41 and 53% in RPBE; 4, 5, 35 and 24% in ωB97M-V.", "Energies are electronic ones, extrapolated to no smearing, with no zero-point, thermal or entropy terms and no spin–orbit coupling. They hold for this slab and coverage, and the slab's size wasn't varied for this case.", "These are differences between minima. No barrier was calculated, nor any decomposition of the ligands, and each gas is the one written molecule, though some would condense or form larger ones."], "values": [{"quantity": "energy to take up the last ligand from its acid", "definition": "[the starting surface] + H₂ → [the surface with 1 H on its Al atom and 1 F fewer] + HF", "eV": {"r²SCAN+rVV10": 2.16, "HSE06-D3(BJ)": 1.86, "rev-vdW-DF2": 1.92, "RPBE": 1.54, "ωB97M-V": 2.04}, "agreement": "The 4 methods with dispersion agree on the sign, and span 0.30 eV, or 14% of r²SCAN+rVV10's value. RPBE, without dispersion, has the same sign as r²SCAN+rVV10."}, {"quantity": "energy for the atom to leave with its ligands", "definition": "[the surface with 1 H on its Al atom and 1 F fewer] → [the surface without its Al atom and 3 F] + AlHF₂", "eV": {"r²SCAN+rVV10": 3.92, "HSE06-D3(BJ)": 3.87, "rev-vdW-DF2": 3.48, "RPBE": 2.75, "ωB97M-V": 3.77}, "agreement": "The 4 methods with dispersion agree on the sign, and span 0.44 eV, or 11% of r²SCAN+rVV10's value. RPBE, without dispersion, has the same sign as r²SCAN+rVV10."}, {"quantity": "energy for the atom to leave as its plain halide", "definition": "[the starting surface] → [the surface without its Al atom and 3 F] + AlF₃", "eV": {"r²SCAN+rVV10": 4.46, "HSE06-D3(BJ)": 4.29, "rev-vdW-DF2": 3.89, "RPBE": 2.86, "ωB97M-V": 4.3}, "agreement": "The 4 methods with dispersion agree on the sign, and span 0.57 eV, or 13% of r²SCAN+rVV10's value. RPBE, without dispersion, has the same sign as r²SCAN+rVV10."}, {"quantity": "energy of the whole removal from this site", "definition": "[the starting surface] + H₂ → [the surface without its Al atom and 3 F] + AlHF₂ + HF", "eV": {"r²SCAN+rVV10": 6.08, "HSE06-D3(BJ)": 5.73, "rev-vdW-DF2": 5.4, "RPBE": 4.29, "ωB97M-V": 5.81}, "agreement": "The 4 methods with dispersion agree on the sign, and span 0.68 eV, or 11% of r²SCAN+rVV10's value. RPBE, without dispersion, has the same sign as r²SCAN+rVV10."}, {"quantity": "dimerisation energy of the product", "definition": "2 AlHF₂ → (AlHF₂)₂", "eV": {"r²SCAN+rVV10": -2.13, "HSE06-D3(BJ)": -1.97, "rev-vdW-DF2": -1.81, "RPBE": -1.52, "ωB97M-V": -2.0}, "agreement": "The 4 methods with dispersion agree on the sign, and span 0.32 eV, or 15% of r²SCAN+rVV10's value. RPBE, without dispersion, has the same sign as r²SCAN+rVV10."}, {"quantity": "energy to take up the last ligand from another reagent", "definition": "[the starting surface] + SiH₄ → [the surface with 1 H on its Al atom and 1 F fewer] + SiH₃F", "eV": {"r²SCAN+rVV10": 1.0, "HSE06-D3(BJ)": 0.86, "rev-vdW-DF2": 0.82, "RPBE": 0.57, "ωB97M-V": 0.94}, "agreement": "The 4 methods with dispersion agree on the sign, and span 0.18 eV, or 18% of r²SCAN+rVV10's value. RPBE, without dispersion, has the same sign as r²SCAN+rVV10."}, {"quantity": "energy of the whole removal from this site by that reagent", "definition": "[the starting surface] + SiH₄ → [the surface without its Al atom and 3 F] + AlHF₂ + SiH₃F", "eV": {"r²SCAN+rVV10": 4.92, "HSE06-D3(BJ)": 4.73, "rev-vdW-DF2": 4.3, "RPBE": 3.32, "ωB97M-V": 4.71}, "agreement": "The 4 methods with dispersion agree on the sign, and span 0.62 eV, or 13% of r²SCAN+rVV10's value. RPBE, without dispersion, has the same sign as r²SCAN+rVV10."}], "notes": ["In the search for the surface with 1 H on its Al atom and 1 F fewer, the learned potential met a form 0.25 eV below its own lowest, in which a ligand was no longer bonded to the reacting atom, and which DFT didn't calculate. That form was passed over, so the state may be metastable.", "With 1 H, 1 of the surface's own F has gone to a new site, and that state's energy includes this, on which the methods can differ much."], "states": {"about": "All of these are r²SCAN+rVV10's, unless a key names another method. An atom's number is its place in the cell, and a bonded neighbour is any atom within about 1.3 times the sum of the covalent radii. A slab's gap and edges are those of the whole thin slab at its k-points, surface states and underside included, so they aren't the material's own. Where a molecule has no bound empty level, its LUMO is a state of its box. The dipole is the whole cell's, and is positive where its positive end is on top. Numbers differ from state to state. Positions are those of the reacting atom, its ligands and their bonded neighbours, or of the atoms around a vacancy, with the vacuum along +z.", "each": [{"state": "the starting surface", "formula": "Al₅₆O₇₀F₂₈", "other_starts_relaxed_by_dft_lie_higher_by_eV": [0.2, 0.27, 0.4, 0.97], "bonded_neighbours_Å": {"Al144": "F136 1.73, F149 1.85, F150 1.91, O127 1.89, O125 1.92, O121 1.93"}, "bonds_that_tie_it_to_the_surface_Å": {"Al144": [1.73, 1.85, 1.89, 1.91, 1.92, 1.93]}, "bader_charges_e": {"Al144": 2.62}, "gap_eV": {"r²SCAN+rVV10": 5.84, "HSE06-D3(BJ)": 6.89}, "band_edges_from_the_vacuum_eV": {"r²SCAN+rVV10": {"highest_filled": -8.89, "lowest_empty": -3.05}, "HSE06-D3(BJ)": {"highest_filled": -9.8, "lowest_empty": -2.9}}, "dipole_e_Å": 0.89, "positions_Å": "O121 10.51 3.51 14.92; O125 9.64 1.13 14.73; O127 12.09 1.51 14.76; F136 9.49 2.67 16.96; Al144 10.77 1.96 16.04; F149 10.54 0.27 16.77; F150 12.40 2.51 16.88"}, {"state": "the surface with 1 H on its Al atom and 1 F fewer", "formula": "Al₅₆HO₇₀F₂₇", "other_starts_relaxed_by_dft_lie_higher_by_eV": [0.03, 0.03, 0.11, 0.54, 0.54], "bonded_neighbours_Å": {"Al144": "H154 1.56, O127 1.91, O125 2.04, O121 2.04, F152 1.94, F136 1.98"}, "bonds_that_tie_it_to_the_surface_Å": {"Al144": [1.91, 1.94, 1.98, 2.04, 2.04]}, "ligands'_bonds_to_metal_atoms_Å": ["H: H154–Al144 1.56"], "rise_from_its_starting_place_Å": 0.17, "bader_charges_e": {"Al144": 2.53, "H154": -0.72}, "gap_eV": {"r²SCAN+rVV10": 5.71, "HSE06-D3(BJ)": 6.55}, "band_edges_from_the_vacuum_eV": {"r²SCAN+rVV10": {"highest_filled": -8.69, "lowest_empty": -2.98}, "HSE06-D3(BJ)": {"highest_filled": -9.37, "lowest_empty": -2.81}}, "dipole_e_Å": 0.68, "positions_Å": "O121 10.54 3.48 14.81; O125 9.63 1.18 14.76; O127 12.16 1.42 14.99; F136 9.26 3.05 16.87; Al144 10.81 2.01 16.20; F152 10.30 0.26 16.85; H154 11.73 2.58 17.33"}, {"state": "H₂", "formula": "H₂", "bonded_neighbours_Å": {"H1": "H2 0.74"}, "bader_charges_e": {"H1": 0.0, "H2": 0.0}}, {"state": "HF", "formula": "HF", "bonded_neighbours_Å": {"H1": "F2 0.92"}, "bader_charges_e": {"H1": 0.72, "F2": -0.72}}, {"state": "the surface without its Al atom and 3 F", "formula": "Al₅₅O₇₀F₂₅", "other_starts_relaxed_by_dft_lie_higher_by_eV": [0.55, 0.56, 0.66, 0.76, 0.76, 0.93], "bonded_neighbours_Å": {"O125": "Al143 1.69, Al119 1.81, Al106 1.92", "O127": "Al144 1.74, Al113 1.78, Al106 1.87", "O121": "Al141 1.74, Al117 1.78, Al106 1.86", "Al141": "F147 1.64, F134 1.88, O133 1.74, O121 1.74", "Al143": "O125 1.69, O120 1.70, O129 1.71", "F148": "Al144 1.64", "Al119": "O133 1.77, O125 1.81, O88 1.90, O101 1.94, O98 2.00, F136 1.81", "F136": "Al119 1.81, Al110 1.83"}, "gap_eV": {"r²SCAN+rVV10": 5.66, "HSE06-D3(BJ)": 6.65}, "dipole_e_Å": 0.97, "positions_Å": "Al119 8.04 1.61 13.92; O121 10.47 3.60 14.77; O125 9.54 1.13 14.81; O127 12.18 1.55 14.78; F136 6.96 0.37 14.67; Al141 8.96 3.99 15.53; Al143 9.84 -0.53 15.00; F148 13.44 2.67 17.14"}, {"state": "AlHF₂", "formula": "AlHF₂", "bonded_neighbours_Å": {"Al1": "H2 1.56, F4 1.64, F3 1.64"}, "bader_charges_e": {"Al1": 2.47, "H2": -0.71, "F3": -0.88, "F4": -0.88}, "homo_lumo_gap_eV": {"r²SCAN+rVV10": 7.74, "HSE06-D3(BJ)": 8.41}, "positions_Å": "Al1 7.79 8.23 8.02; H2 7.16 8.64 9.38; F3 8.86 6.99 7.92; F4 7.42 9.01 6.63"}, {"state": "AlF₃", "formula": "AlF₃", "bonded_neighbours_Å": {"Al1": "F4 1.63, F3 1.63, F2 1.63"}, "bader_charges_e": {"Al1": 2.6, "F4": -0.87}}, {"state": "(AlHF₂)₂", "formula": "Al₂H₂F₄", "bonded_neighbours_Å": {"Al1": "H2 1.55, F3 1.64, F4 1.81, F8 1.81", "Al5": "H6 1.55, F7 1.64, F4 1.81, F8 1.81"}, "bader_charges_e": {"Al1": 2.51, "Al5": 2.51, "H6": -0.73, "F8": -0.91}}, {"state": "SiH₄", "formula": "SiH₄", "bonded_neighbours_Å": {"Si1": "H2 1.48, H4 1.48, H3 1.48, H5 1.48"}, "bader_charges_e": {"Si1": 2.77, "H5": -0.69}}, {"state": "SiH₃F", "formula": "SiH₃F", "bonded_neighbours_Å": {"Si1": "H3 1.48, H2 1.48, H4 1.48, F5 1.60"}, "bader_charges_e": {"Si1": 2.96, "H4": -0.7, "F5": -0.87}}]}, "run_times": ["r²SCAN+rVV10 relaxation in our DFT code, with the learned potential PET-MAD choosing the steps, 27 runs (150 to 154 atoms): 70 to 509 s each on 16 vCPUs (AMD EPYC, AMD EPYC 9755, Intel Xeon, Intel Xeon 6975P-C).", "r²SCAN+rVV10 single point in our DFT code, with a search for lower electronic states, 26 runs (150 to 154 atoms): 54 to 394 s each on 16 vCPUs (AMD EPYC, AMD EPYC 9755, Intel Xeon, Intel Xeon 6975P-C).", "search for low forms with the learned potential PET-MAD and D3(BJ), 9 runs (150 to 154 atoms): 774 to 7,473 s each on 16 vCPUs (AMD EPYC, Intel Xeon).", "search for low forms with the learned potential PET-MAD and D3(BJ), 2 runs (154 atoms): 2,964 to 3,187 s each on 32 vCPUs (AMD EPYC, Intel Xeon).", "rev-vdW-DF2 single point in our DFT code, with a search for lower electronic states, 4 runs (150 to 154 atoms): 95 to 128 s each on 16 vCPUs (AMD EPYC, AMD EPYC 9755).", "RPBE single point in our DFT code, with a search for lower electronic states, 4 runs (150 to 154 atoms): 49 to 79 s each on 16 vCPUs (AMD EPYC 9755, Intel Xeon).", "HSE06-D3(BJ) single point in our DFT code, with a search for lower electronic states, 4 runs (150 to 154 atoms): 13 to 21 s each on one H100.", "ωB97M-V single point in our DFT code, with a search for lower electronic states, 4 runs (150 to 154 atoms): 32 to 36 s each on one H100.", "search for a molecule's low forms with the learned potential OrbMol-v2, 7 runs (2 to 7 atoms): 13 to 25 s each on 8 vCPUs (AMD EPYC).", "r²SCAN+rVV10 relaxation of a molecule in our DFT code, with the learned potential OrbMol-v2 choosing the steps, 7 runs (2 to 8 atoms): 10 to 87 s each on 16 vCPUs (AMD EPYC, Intel Xeon).", "r²SCAN+rVV10 single point of a molecule in our DFT code, with a search for lower electronic states, 7 runs (2 to 8 atoms): 29 to 86 s each on 8 vCPUs (AMD EPYC, Intel Xeon).", "rev-vdW-DF2 single point of a molecule in our DFT code, with a search for lower electronic states, 7 runs (2 to 8 atoms): 16 to 55 s each on 8 vCPUs (AMD EPYC, Intel Xeon).", "RPBE single point of a molecule in our DFT code, with a search for lower electronic states, 7 runs (2 to 8 atoms): 8 to 28 s each on 8 vCPUs (AMD EPYC, Intel Xeon).", "HSE06-D3(BJ) single point of a molecule in our DFT code, with a search for lower electronic states, 6 runs (2 to 5 atoms): 19 to 44 s each on 8 vCPUs (AMD EPYC, Intel Xeon).", "ωB97M-V single point of a molecule in our DFT code, with a search for lower electronic states, 6 runs (2 to 5 atoms): 63 to 215 s each on 8 vCPUs (AMD EPYC, Intel Xeon).", "HSE06-D3(BJ) single point of a molecule in our DFT code, with a search for lower electronic states (8 atoms): 63 s on 16 vCPUs (Intel Xeon).", "ωB97M-V single point of a molecule in our DFT code, with a search for lower electronic states (8 atoms): 120 s on 16 vCPUs (AMD EPYC)."]}